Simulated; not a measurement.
{"material": "amorphous Hf₁O₁.₂₂N₀.₅₂ on 4H-SiC", "family": "amorphous insulators on GaN and silicon carbide", "design": {"channel": "4H-SiC", "host": "Hf", "guest": "Hf", "share": 0.2, "nitrogen": 0.3}, "what": "one cell of amorphous Hf₁O₁.₂₂N₀.₅₂", "formula": "Hf38N20O46", "method": "Quenched from the melt with the learned potential PET-MAD, which also gave the vibrations, and relaxed with its cell in r²SCAN (our DFT code). The gap with vibrations is from one snapshot, so its difference from the gap at rest is noisy. A gap is at Γ. It passes over one filled level for every 20 anions, and up to as many empty ones that are spread over fewer than ten atoms. The optical permittivity is from r²SCAN in VASP.", "check_against_measurements": {"summary": "Barriers for holes were compared with 18 photoemission values from three groups, mostly of simple oxides on GaN. A change of insulator within one group's values was 0.63 eV off, against 1.03 eV for predicting no change, but among the metal oxides alone it was hardly better than predicting no change. Barriers for electrons failed the same check (1.6 eV off, no better than no change), and oxynitrides, the interface's own dipole and the other properties are unchecked.", "properties": {"barrier for holes": {"bar": "missed, with an error in a change of 0.63 eV, where 0.5 was allowed and predicting no change gives 1.03", "least_change_taken_as_resolved": "0.65 eV"}}, "failed": {"barrier for electrons": "an error in a change of 1.63 eV, against a bar of 0.50 and 1.60 for predicting no change"}}, "known_limit": "Against 12 measured cases on GaN and SiC, ten of this method's conduction edges were within about 0.8 eV, as often high as low. MgO's was about 3 eV too low, and that of an oxide of Al and Ti 1.5 eV too high. So a change in the barrier for electrons between insulators was no better than predicting none.", "caveats": ["By our own rule, a cell is partly crystallised if its cations' strongest Bragg peak is over half a perfect crystal's. Glassy ones have 0.15 to 0.4 of it, and some lie between.", "The hybrid's gaps of these glasses can miss those of real films by about 2 eV either way. Silica's is 9.9 eV against a measured 8.9 (Afanas'ev and Stesmans, 2000), and MgO's barriers on GaN are 2.3 eV for holes and 0.1 for electrons, against a measured 1.2 and 2.8 (Supardan and colleagues, 2019)."], "quench_ps": 13.8, "partly_crystallised": false, "density_g_cm3": 9.694, "optical_permittivity_zz": 5.16, "gap_ev": {"r2scan": 3.41, "hse06": 4.246, "dielectric_dependent_pbe0": 4.537, "dielectric_dependent_pbe0_with_vibrations": 4.31}, "cations": {"Hf": {"anions_around": 6.237, "median_bond_angstrom": 2.146}}, "largest_force_left_ev_angstrom": 0.056, "structure_from_learned_potential": {"lattice_angstrom": [[11.008, 0.0, 0.0], [0.0, 11.008, 0.0], [0.0, 0.0, 11.008]], "sites_fractional": [["O", 0.9924, 0.4446, 0.7892], ["Hf", 0.9996, 0.657, 0.1338], ["Hf", 0.1288, 0.385, 0.9102], ["Hf", 0.0485, 0.9082, 0.0242], ["O", 0.9993, 0.0837, 0.0908], ["O", 0.0547, 0.8257, 0.1934], ["O", 0.3193, 0.7583, 0.1689], ["Hf", 0.9996, 0.5252, 0.4017], ["Hf", 0.0024, 0.2332, 0.2073], ["Hf", 0.2247, 0.5269, 0.6695], ["O", 0.5941, 0.9747, 0.4477], ["N", 0.3713, 0.5173, 0.1299], ["Hf", 0.1649, 0.0922, 0.4157], ["Hf", 0.9521, 0.6314, 0.8607], ["O", 0.5035, 0.0114, 0.9575], ["O", 0.7628, 0.8335, 0.2182], ["O", 0.502, 0.8576, 0.6611], ["O", 0.3523, 0.0987, 0.4394], ["Hf", 0.4763, 0.4032, 0.4595], ["O", 0.0517, 0.5385, 0.0048], ["Hf", 0.7419, 0.3116, 0.4155], ["Hf", 0.4925, 0.6769, 0.8024], ["O", 0.1158, 0.4663, 0.5393], ["O", 0.3149, 0.3113, 0.9149], ["N", 0.3445, 0.6781, 0.6706], ["Hf", 0.7663, 0.5415, 0.5992], ["O", 0.7679, 0.0143, 0.9781], ["Hf", 0.0145, 0.3298, 0.6407], ["O", 0.1979, 0.3495, 0.7245], ["Hf", 0.3925, 0.8998, 0.0656], ["N", 0.3744, 0.1253, 0.6849], ["O", 0.1053, 0.8896, 0.67], ["Hf", 0.4509, 0.733, 0.5193], ["N", 0.5136, 0.5128, 0.878], ["O", 0.8068, 0.5252, 0.9584], ["N", 0.6339, 0.3522, 0.0629], ["N", 0.8936, 0.7635, 0.9993], ["Hf", 0.7481, 0.6768, 0.3088], ["O", 0.638, 0.5731, 0.2015], ["O", 0.0041, 0.9866, 0.8632], ["N", 0.3782, 0.7605, 0.9203], ["Hf", 0.2216, 0.4314, 0.2342], ["Hf", 0.4575, 0.9936, 0.7795], ["O", 0.622, 0.0477, 0.7009], ["O", 0.7487, 0.1666, 0.5241], ["N", 0.8815, 0.5623, 0.2373], ["Hf", 0.7129, 0.2162, 0.7135], ["O", 0.2084, 0.1516, 0.242], ["O", 0.8262, 0.3032, 0.2597], ["Hf", 0.7065, 0.8315, 0.6766], ["O", 0.7519, 0.2274, 0.8967], ["N", 0.1277, 0.7548, 0.945], ["Hf", 0.6039, 0.9336, 0.2755], ["N", 0.8869, 0.4072, 0.5118], ["O", 0.1146, 0.9268, 0.4164], ["N", 0.424, 0.2098, 0.0936], ["O", 0.6503, 0.0813, 0.183], ["N", 0.8998, 0.177, 0.7128], ["N", 0.1537, 0.3291, 0.0971], ["Hf", 0.239, 0.1737, 0.0432], ["N", 0.8451, 0.6897, 0.7108], ["N", 0.5557, 0.2435, 0.3806], ["O", 0.2441, 0.5358, 0.8633], ["O", 0.5809, 0.7502, 0.3632], ["O", 0.6173, 0.6704, 0.6199], ["Hf", 0.2629, 0.6421, 0.0155], ["Hf", 0.4145, 0.1757, 0.2755], ["Hf", 0.1375, 0.0692, 0.7468], ["Hf", 0.2182, 0.7863, 0.7823], ["N", 0.8487, 0.9096, 0.5809], ["O", 0.6538, 0.4728, 0.4521], ["Hf", 0.4503, 0.3875, 0.0217], ["Hf", 0.7301, 0.8454, 0.0179], ["O", 0.087, 0.6603, 0.7168], ["Hf", 0.4735, 0.6488, 0.2288], ["O", 0.2271, 0.9827, 0.0501], ["Hf", 0.675, 0.4241, 0.8806], ["O", 0.3782, 0.4358, 0.6096], ["N", 0.1423, 0.6003, 0.2474], ["O", 0.6457, 0.7955, 0.8534], ["Hf", 0.1788, 0.7783, 0.3287], ["O", 0.5553, 0.8077, 0.1197], ["O", 0.9143, 0.3046, 0.0501], ["Hf", 0.5137, 0.1139, 0.5298], ["N", 0.0967, 0.1532, 0.5806], ["O", 0.8496, 0.6572, 0.4627], ["O", 0.3355, 0.8083, 0.4145], ["O", 0.545, 0.2816, 0.61], ["O", 0.4303, 0.5774, 0.3982], ["O", 0.5412, 0.2603, 0.8526], ["Hf", 0.9212, 0.1478, 0.9237], ["O", 0.4318, 0.9864, 0.2276], ["O", 0.3414, 0.3446, 0.3432], ["O", 0.9779, 0.1316, 0.3673], ["Hf", 0.6172, 0.1575, 0.0222], ["Hf", 0.7925, 0.4296, 0.1231], ["Hf", 0.9787, 0.7748, 0.5939], ["N", 0.1075, 0.1951, 0.8863], ["N", 0.7272, 0.4041, 0.7094], ["O", 0.0668, 0.3707, 0.3201], ["Hf", 0.3953, 0.2965, 0.7395], ["O", 0.0787, 0.6919, 0.4597], ["O", 0.2754, 0.9586, 0.8133], ["Hf", 0.9111, 0.0799, 0.544]]}, "structure_after_r2scan": {"lattice_angstrom": [[10.922, -0.061, 0.033], [-0.061, 11.004, -0.019], [0.033, -0.019, 11.116]], "sites_fractional": [["O", 0.9994, 0.4482, 0.7902], ["Hf", 0.9946, 0.6522, 0.1374], ["Hf", 0.1313, 0.3838, 0.9105], ["Hf", 0.0455, 0.9058, 0.022], ["O", 0.0043, 0.0833, 0.0893], ["O", 0.0574, 0.8208, 0.1891], ["O", 0.3162, 0.7568, 0.1661], ["Hf", 0.0033, 0.5251, 0.403], ["Hf", 0.9995, 0.2303, 0.2081], ["Hf", 0.2252, 0.5272, 0.67], ["O", 0.5889, 0.9741, 0.4455], ["N", 0.3653, 0.5189, 0.1256], ["Hf", 0.1646, 0.0933, 0.4135], ["Hf", 0.9601, 0.6353, 0.8603], ["O", 0.5024, 0.0122, 0.9565], ["O", 0.7624, 0.8275, 0.2211], ["O", 0.5021, 0.8577, 0.6653], ["O", 0.3522, 0.1012, 0.4377], ["Hf", 0.4752, 0.4062, 0.4588], ["O", 0.0626, 0.5431, 0.0076], ["Hf", 0.7422, 0.3128, 0.418], ["Hf", 0.4919, 0.6778, 0.8043], ["O", 0.1183, 0.465, 0.5382], ["O", 0.3146, 0.309, 0.9142], ["N", 0.3473, 0.678, 0.6705], ["Hf", 0.767, 0.5429, 0.6015], ["O", 0.7709, 0.0104, 0.985], ["Hf", 0.0147, 0.3309, 0.6409], ["O", 0.2, 0.3485, 0.7235], ["Hf", 0.3922, 0.9005, 0.0671], ["N", 0.3732, 0.1261, 0.6822], ["O", 0.1063, 0.8941, 0.668], ["Hf", 0.4524, 0.7377, 0.5196], ["N", 0.5187, 0.5169, 0.8833], ["O", 0.8136, 0.5221, 0.9657], ["N", 0.6318, 0.351, 0.0614], ["N", 0.8943, 0.7616, 0.002], ["Hf", 0.7443, 0.6717, 0.3149], ["O", 0.6325, 0.5694, 0.2054], ["O", 0.0026, 0.9865, 0.863], ["N", 0.3758, 0.7631, 0.9189], ["Hf", 0.2202, 0.4287, 0.233], ["Hf", 0.4586, 0.9966, 0.7794], ["O", 0.6213, 0.051, 0.6987], ["O", 0.7473, 0.1675, 0.5247], ["N", 0.8774, 0.5588, 0.2417], ["Hf", 0.7127, 0.219, 0.7143], ["O", 0.2086, 0.1515, 0.2412], ["O", 0.8232, 0.301, 0.262], ["Hf", 0.709, 0.831, 0.68], ["O", 0.7504, 0.2231, 0.8956], ["N", 0.1237, 0.756, 0.932], ["Hf", 0.604, 0.9316, 0.2754], ["N", 0.8873, 0.4073, 0.5138], ["O", 0.1132, 0.9268, 0.4134], ["N", 0.423, 0.2094, 0.0928], ["O", 0.6459, 0.0828, 0.1836], ["N", 0.9001, 0.1776, 0.7117], ["N", 0.1509, 0.3267, 0.0969], ["Hf", 0.2363, 0.1713, 0.0434], ["N", 0.8484, 0.6928, 0.7129], ["N", 0.5567, 0.2455, 0.3817], ["O", 0.2491, 0.5355, 0.8614], ["O", 0.5778, 0.7507, 0.3616], ["O", 0.6209, 0.6744, 0.6156], ["Hf", 0.2577, 0.6437, 0.0112], ["Hf", 0.4172, 0.1757, 0.2742], ["Hf", 0.1382, 0.0717, 0.744], ["Hf", 0.2201, 0.7903, 0.7769], ["N", 0.8489, 0.9096, 0.5814], ["O", 0.6548, 0.476, 0.4536], ["Hf", 0.4478, 0.39, 0.0193], ["Hf", 0.7299, 0.8411, 0.021], ["O", 0.0904, 0.6623, 0.7113], ["Hf", 0.4688, 0.6478, 0.229], ["O", 0.2271, 0.9798, 0.0488], ["Hf", 0.6786, 0.4255, 0.8833], ["O", 0.3806, 0.4379, 0.6096], ["N", 0.1368, 0.5969, 0.2535], ["O", 0.647, 0.7959, 0.8557], ["Hf", 0.1778, 0.7773, 0.3271], ["O", 0.5542, 0.8061, 0.1199], ["O", 0.9099, 0.2994, 0.0535], ["Hf", 0.514, 0.116, 0.529], ["N", 0.0963, 0.1553, 0.5776], ["O", 0.8529, 0.6564, 0.4642], ["O", 0.3356, 0.8064, 0.4132], ["O", 0.546, 0.2841, 0.609], ["O", 0.4278, 0.5777, 0.3977], ["O", 0.5413, 0.2628, 0.8501], ["Hf", 0.9203, 0.1455, 0.9243], ["O", 0.4309, 0.9839, 0.2286], ["O", 0.3439, 0.3455, 0.3394], ["O", 0.9744, 0.1294, 0.3677], ["Hf", 0.6154, 0.1575, 0.0235], ["Hf", 0.7891, 0.4251, 0.1268], ["Hf", 0.981, 0.7767, 0.5919], ["N", 0.1067, 0.1951, 0.8862], ["N", 0.7306, 0.4073, 0.7127], ["O", 0.066, 0.3666, 0.3208], ["Hf", 0.3958, 0.297, 0.7369], ["O", 0.0825, 0.6925, 0.4612], ["O", 0.2753, 0.9628, 0.812], ["Hf", 0.9094, 0.0801, 0.5429]]}, "run_times": ["r²SCAN and HSE06 on the channel's crystal in our DFT code (8 atoms): 8 s on 16 vCPUs (Intel Xeon).", "melt, quench and vibrations of the glass with PET-MAD, 6 runs (104 atoms): 945 to 2,884 s each on 4 vCPUs (AMD EPYC, Intel Xeon).", "r²SCAN relaxation of the glass in our DFT code, 6 runs (104 atoms): 218 to 362 s each on 16 vCPUs (AMD EPYC, Intel Xeon).", "levels of the glass in our DFT code, once with HSE06 and twice with dielectric-dependent PBE0, 6 runs (104 atoms): 527 to 971 s each on 16 vCPUs (AMD EPYC, Intel Xeon).", "melt and quench of the insulator on the channel with PET-MAD, 10 runs (277 atoms): 657 to 1,620 s each on 16 vCPUs (AMD EPYC, Intel Xeon).", "r²SCAN relaxation of the stack in our DFT code, 10 runs (373 atoms): 252 to 827 s each on 16 vCPUs (AMD EPYC, Intel Xeon)."]}